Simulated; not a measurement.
{"material": "amorphous Al₉₅Si₅ oxynitride with 10% N", "family": "amorphous high-κ oxides", "design": {"base": "Al", "second": "Si", "second_percent": 5, "third": null, "third_percent": 0, "fourth": null, "fourth_percent": 0, "nitrogen": 10}, "nominal_atomic_percent": {"Al": 38.74, "N": 5.92, "O": 53.3, "Si": 2.04}, "method": "One cell of this glass, which learned potentials quenched from the melt and DFT then relaxed. One cell's values scatter about the glass's. Springs kept the hot anions from pairing. So fast a quench leaves more disorder than a real glass has, and the composition may really crystallise or unmix. VASP then calculated the cells in r²SCAN+rVV10 at one k-point, without spin. A cell counts as relaxed if no force is over 0.15 eV/Å. A learned potential proposes how the ions follow a strain or a field, and directions in which it slides are pinned. That can leave one cell's modulus a fifth too high. The moduli are Voigt's averages, an upper bound. Neighbours are counted within 1.32 times the cation's usual distance to its three nearest anions, and their means are over the cations. The mean bond length averages each kind of bond's median. The formation energy is from the elements' crystals and molecules, whose runs had their own cutoff and k-meshes, with no correction. The electrons' responses are plain r²SCAN's. The spectrum is of independent electrons on a finer mesh, with the empty bands raised by HSE06's shift. Tauc's line is fitted where α is 30,000 to 200,000 per cm, and no gap is given where it ends well below the cells' lowest transitions. The index is at 633 nm, from ε∞ in a finite field, with that spectrum's dispersion.", "check_against_measurements": {"summary": "Against measurements on dense films and bulk glasses of oxides and oxynitrides, this method's mean error, and its root-mean-square error in a change, were: density 1% low and 5% (45 cases); Young's modulus 18% low and 21% (29 cases); index 1% high and 3% (34 cases); dielectric constant κ 3% low and 37% (76 cases); Tauc gap 13% low and 23% (31 cases, and 1 with no value). Over amorphous materials of all sorts, they were 1% high and 2% for 50 bond lengths, and 1% high and 13% for 53 coordination numbers. No formation energy or thermal conductivity was compared.", "properties": {"density": {"bar": "met", "least_change_taken_as_resolved": "12%"}, "Young's modulus": {"bar": "missed, with an error in a change of 21% (23% among films), against a bar of 11% and 64% for predicting no change", "least_change_taken_as_resolved": "26%"}, "refractive index": {"bar": "missed, with an error in a change of 4.1% among films, against a bar of 3.5% and 19% for predicting no change", "least_change_taken_as_resolved": "7%"}, "dielectric constant κ": {"bar": "missed, with an error in a change of 37% (45% among films), against a bar of 15% and 90% for predicting no change", "least_change_taken_as_resolved": "57%"}, "Tauc gap": {"bar": "missed, with an error in a change of 23%, against a bar of 9% and 39% for predicting no change", "least_change_taken_as_resolved": "26%"}, "mean bond length": {"bar": "missed, with an error in a change of 2.7% among films, against a bar of 2% and 22% for predicting no change", "least_change_taken_as_resolved": "4%"}, "mean coordination number": {"bar": "missed, with an error in a change of 13% (15% among films), against a bar of 10% and 69% for predicting no change", "least_change_taken_as_resolved": "17%"}}}, "atoms_in_the_cell": {"Al": 38, "N": 6, "O": 52, "Si": 2}, "density_g_per_cm3": 3.196, "youngs_modulus_gpa": 170.083, "mean_coordination": 4.525, "mean_bond_length_angstrom": 1.818, "formation_energy_ev_per_atom": -3.018, "static_dielectric_constant": 8.585, "refractive_index": 1.719, "tauc_gap_ev": 5.472, "bulk_modulus_gpa": 128.709, "shear_modulus_gpa": 66.451, "electronic_dielectric_constant": 2.908, "hse06_gap_between_levels_at_gamma_ev": 5.235, "failures": [], "structure_from_the_learned_potential": {"cubic_cell_side_angstrom": 10.128, "positions_angstrom": {"Al": [[4.439, 8.676, 4.408], [2.102, 2.324, 1.784], [1.201, 2.718, 6.308], [6.542, 9.082, 7.023], [1.562, 0.747, 8.556], [2.536, 4.659, 3.942], [4.974, 3.164, 0.405], [3.791, 9.147, 8.834], [7.113, 0.386, 4.883], [1.972, 3.564, 9.528], [8.67, 0.352, 8.277], [1.456, 7.487, 4.985], [3.724, 4.108, 6.372], [6.312, 7.62, 2.654], [8.685, 3.647, 8.037], [6.364, 9.51, 0.212], [7.054, 3.064, 3.226], [0.768, 8.104, 8.023], [8.554, 7.338, 5.242], [0.155, 0.158, 0.981], [7.712, 1.998, 0.431], [9.695, 1.757, 3.679], [5.819, 6.288, 0.367], [7.989, 4.204, 5.41], [5.709, 4.946, 8.084], [4.031, 0.942, 6.478], [2.542, 6.721, 2.337], [6.289, 2.283, 7.787], [5.172, 5.341, 3.496], [9.999, 10.047, 5.857], [0.226, 5.278, 6.56], [2.574, 1.418, 4.244], [5.361, 1.145, 2.539], [8.289, 6.761, 8.328], [3.618, 9.587, 1.804], [9.936, 7.186, 0.81], [3.734, 7.289, 7.045], [9.368, 4.067, 1.027]], "N": [[9.799, 8.718, 1.764], [0.283, 9.861, 7.671], [0.773, 1.329, 5.084], [2.54, 7.796, 8.497], [10.042, 8.497, 4.739], [3.409, 1.134, 2.503]], "O": [[8.473, 3.51, 9.762], [9.623, 7.632, 9.205], [2.854, 8.358, 2.779], [1.844, 4.476, 6.036], [0.909, 3.471, 0.803], [8.377, 2.855, 1.976], [4.945, 8.45, 7.65], [3.511, 5.283, 2.512], [6.073, 9.12, 5.268], [3.122, 7.794, 5.499], [4.384, 5.698, 7.133], [9.028, 5.652, 5.318], [8.48, 2.805, 4.438], [7.14, 4.128, 7.096], [7.878, 7.838, 3.604], [9.727, 3.541, 6.557], [6.131, 5.883, 2.055], [4.093, 6.894, 0.273], [4.52, 9.621, 0.203], [6.677, 4.501, 4.213], [7.175, 9.522, 8.707], [3.243, 2.795, 0.337], [5.194, 7.08, 3.976], [3.068, 2.351, 5.922], [3.183, 0.403, 7.93], [4.834, 3.334, 7.542], [6.743, 0.687, 1.325], [1.555, 6.184, 3.795], [5.746, 0.891, 6.857], [9.339, 5.369, 8.057], [4.111, 4.524, 4.732], [3.611, 0.098, 5.002], [9.043, 0.823, 10.014], [6.234, 1.601, 4.01], [8.559, 0.255, 3.652], [0.81, 6.974, 6.619], [8.063, 1.95, 7.838], [1.608, 6.797, 0.797], [1.413, 2.495, 8.183], [8.213, 0.017, 6.252], [6.62, 7.938, 0.895], [6.134, 2.193, 9.563], [1.673, 0.178, 0.08], [1.959, 3.095, 3.445], [6.714, 6.299, 8.876], [5.271, 4.691, 9.804], [7.803, 7.622, 6.819], [5.222, 9.332, 2.792], [5.631, 2.946, 2.033], [0.558, 1.316, 2.255], [9.221, 5.733, 1.302], [2.322, 5.154, 8.99]], "Si": [[2.697, 6.556, 9.68], [9.17, 8.871, 3.27]]}}, "structure_relaxed_by_dft": {"cubic_cell_side_angstrom": 10.125, "positions_angstrom": {"Al": [[4.441, 8.675, 4.41], [2.101, 2.33, 1.782], [1.2, 2.719, 6.295], [6.538, 9.07, 7.028], [1.561, 0.75, 8.546], [2.539, 4.654, 3.934], [4.966, 3.161, 0.402], [3.786, 9.154, 8.838], [7.103, 0.385, 4.899], [1.961, 3.565, 9.522], [8.666, 0.349, 8.262], [1.458, 7.482, 4.981], [3.721, 4.112, 6.37], [6.309, 7.609, 2.653], [8.689, 3.644, 8.035], [6.367, 9.503, 0.213], [7.054, 3.064, 3.223], [0.763, 8.099, 8.02], [8.548, 7.329, 5.24], [0.15, 0.164, 0.973], [7.708, 1.997, 0.426], [9.701, 1.756, 3.673], [5.817, 6.283, 0.368], [7.993, 4.197, 5.409], [5.709, 4.944, 8.083], [4.036, 0.958, 6.477], [2.559, 6.717, 2.331], [6.296, 2.283, 7.779], [5.17, 5.331, 3.496], [9.985, 10.042, 5.845], [0.228, 5.277, 6.559], [2.579, 1.413, 4.237], [5.361, 1.144, 2.541], [8.289, 6.756, 8.333], [3.62, 9.586, 1.81], [9.93, 7.184, 0.817], [3.731, 7.289, 7.048], [9.359, 4.07, 1.034]], "N": [[9.78, 8.724, 1.757], [0.283, 9.856, 7.659], [0.78, 1.318, 5.077], [2.539, 7.799, 8.497], [10.039, 8.489, 4.73], [3.409, 1.141, 2.501]], "O": [[8.475, 3.512, 9.758], [9.619, 7.629, 9.207], [2.864, 8.355, 2.788], [1.843, 4.48, 6.037], [0.905, 3.477, 0.805], [8.361, 2.855, 1.966], [4.942, 8.446, 7.66], [3.514, 5.269, 2.503], [6.072, 9.105, 5.274], [3.118, 7.806, 5.506], [4.387, 5.7, 7.127], [9.03, 5.649, 5.313], [8.487, 2.81, 4.424], [7.139, 4.134, 7.099], [7.872, 7.832, 3.606], [9.722, 3.541, 6.546], [6.13, 5.869, 2.055], [4.088, 6.891, 0.289], [4.522, 9.618, 0.208], [6.671, 4.493, 4.219], [7.172, 9.519, 8.707], [3.236, 2.791, 0.329], [5.179, 7.075, 3.967], [3.064, 2.356, 5.916], [3.182, 0.406, 7.921], [4.837, 3.33, 7.529], [6.741, 0.687, 1.323], [1.569, 6.182, 3.792], [5.753, 0.889, 6.849], [9.341, 5.365, 8.057], [4.109, 4.521, 4.73], [3.627, 0.108, 5.002], [9.036, 0.824, 10.001], [6.24, 1.601, 4.01], [8.555, 0.257, 3.668], [0.809, 6.974, 6.617], [8.066, 1.953, 7.834], [1.604, 6.797, 0.804], [1.405, 2.493, 8.176], [8.207, 0.015, 6.263], [6.611, 7.929, 0.898], [6.133, 2.197, 9.556], [1.665, 0.16, 0.065], [1.952, 3.094, 3.446], [6.714, 6.295, 8.878], [5.259, 4.689, 9.799], [7.808, 7.618, 6.824], [5.223, 9.335, 2.798], [5.628, 2.947, 2.031], [0.557, 1.319, 2.244], [9.209, 5.736, 1.32], [2.314, 5.157, 8.986]], "Si": [[2.692, 6.561, 9.68], [9.163, 8.87, 3.268]]}}, "run_times": ["melt and quench on the learned potential PET-MAD-S 1.6 (with VASP's single points, to correct its pressure), 6 runs (98 to 103 atoms): 5,340 to 6,375 s each on 4 vCPUs (AMD EPYC).", "r²SCAN+rVV10 relaxation in VASP, 6 runs (98 to 103 atoms): 169 to 794 s each on 16 vCPUs (AMD EPYC, Intel Xeon).", "r²SCAN response to a field in VASP, 4 runs (98 to 103 atoms): 438 to 666 s each on 16 vCPUs (AMD EPYC, Intel Xeon).", "r²SCAN+rVV10 force constants in VASP, 4 runs (98 to 103 atoms): 441 to 677 s each on 16 vCPUs (AMD EPYC, Intel Xeon).", "r²SCAN+rVV10 elastic constants in VASP, 6 runs (98 to 103 atoms): 648 to 967 s each on 16 vCPUs (AMD EPYC, Intel Xeon).", "HSE06 levels in VASP, 4 runs (98 to 103 atoms): 62 to 143 s each on 16 vCPUs (Intel Xeon).", "r²SCAN optical spectrum in VASP, 4 runs (98 to 103 atoms): 359 to 631 s each on 16 vCPUs (AMD EPYC, Intel Xeon)."]}